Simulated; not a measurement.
{"formula": "Cu2FeF6", "space_group": "P2_1/c", "property": "lattice thermal conductivity", "of": {"temperature_K": 300}, "method": {"name": "the phonons' Boltzmann equation with three-phonon, four-phonon and isotope scattering but none by spins, and wave-like tunnelling between branches, on forces from r²SCAN+U", "program": "The DFT code, phono3py 4.13 and FourPhonon 1.3, with our own scripts for the force constants", "known_error": "In our test of r²SCAN near 300 K on 44 crystals that are bonded in three dimensions, it lay typically 13% above single crystals' measured values and 50% above polycrystals', and one in ten was off by a factor of 2. None of those was a metal or a magnet, or held hydrogen."}, "notes": ["The crystal is taken as perfectly ordered, and any mixing of its elements on one kind of site, as in a solid solution, would usually lower the conductivity, and greatly if their masses differ widely.", "The conductivity is a mean over directions, for the perfect lattice as it is at 0 K, whether or not that survives to this temperature.", "The force constants were fitted to the forces in 20 randomly displaced supercells, with Born charges found by perturbation theory with PBEsol+U, on the crystal as relaxed in that, with a U of 7 eV on Cu and 3.5 eV on Fe.", "The strongest bonds set the cubic forces' share, which says little of a loosely held atom.", "The carriers' medians are weighted by the heat that each mode carries, and that of the free path needn't be the product of the other two. These medians follow whichever modes still carry the heat, so more scattering can raise them.", "The carriers' speed along a direction is only its part that way, and the figures that name no direction are of the mean.", "Branches are counted from the lowest at each wavevector.", "The phonons' mesh has 315 wavevectors, and a listed mode's share of the heat is that of all its equivalent wavevectors together. The modes nearest Γ also stand for the longer waves that the mesh misses, so their shares, and those of the lowest frequencies, depend on the mesh.", "Tunnelling between branches is in the conductivity, and is left out of the shares of the heat and of the medians.", "An element's sites are numbered in the order in which the structure lists them.", "The heat capacity and the diffusivity too are the vibrations' alone.", "Wavevectors q are in the reciprocal axes of the conventional cell.", "The remaining notes are on the crystal's structure and ground state.", "r²SCAN+U can choose the wrong magnetic order, or give one to a crystal that really has none.", "With a U, an order of the d orbitals can distort a crystal far more than it really does."], "caution": "The crystal's structure or ground state is in some doubt; see the notes after the results.", "structure": {"cell": {"a": 5.726, "b": 4.566, "c": 10.133, "beta": 123.42}, "sites": [["Cu", "4e", 0.3225, 0.0026, 0.8209], ["Fe", "2a", 0, 0, 0], ["F", "4e", 0.0245, 0.7425, 0.1657], ["F", "4e", 0.318, 0.2483, 0.1711], ["F", "4e", 0.3373, 0.6898, 0.4992]], "relaxed_in": "r²SCAN+U (U = 2.5 eV on Fe)", "starting_structure": "a calculated one from the Alexandria database"}, "values": {"conductivity_W_per_m_K": 3.2, "conductivity_by_axis_W_per_m_K": {"a": 2.6, "b": 2.2, "c": 4.0}, "principal_conductivities_W_per_m_K": [2.2, 2.6, 4.8], "isotopically_pure_conductivity_W_per_m_K": 3.2, "conductivity_in_100_nm_grains_W_per_m_K": 2.7, "conductivity_by_axis_within_one_100_nm_grain_W_per_m_K": {"a": 2.3, "b": 1.9, "c": 3.3}, "frequency_below_which_heat_is_carried_in_100_nm_grains_cm-1": {"50%": 65, "90%": 176}, "percent_of_heat_by_the_lowest_three_branches_in_100_nm_grains": 61, "lattice_thermal_diffusivity_mm2_per_s": 1.1, "isochoric_heat_capacity_MJ_per_m3_K": 2.93, "heat_carriers": {"median_free_path_nm": 14, "median_speed_km_per_s": 2.2, "median_lifetime_ps": 5.3, "percent_of_heat_capacity_that_carries_half_the_heat": 1.3}, "heat_carriers_along_the_best_direction": {"median_speed_km_per_s": 1.9, "median_lifetime_ps": 5.3, "percent_of_heat_capacity_that_carries_half_the_heat": 0.62}, "heat_carriers_along_the_worst_direction": {"median_speed_km_per_s": 1.4, "median_lifetime_ps": 6.0, "percent_of_heat_capacity_that_carries_half_the_heat": 0.73}, "frequency_below_which_heat_is_carried_cm-1": {"50%": 55, "90%": 157}, "percent_of_heat_by_frequency_cm-1": {"0 to 50": 43, "50 to 100": 38, "100 to 150": 8, "150 to 200": 4, "200 to 250": 1, "250 to 300": 2, "over 300": 3}, "percent_of_heat_by_branch": {"1": 25, "2": 23, "3": 19, "4": 6, "5": 6, "6": 2, "7 to 54": 18}, "modes_that_carry_the_most_heat": [{"branch": 3, "at": "q = (0, 0, 1/5)", "equivalent_wavevectors": 2, "frequency_cm-1": 47, "speed_km_per_s": 5.8, "lifetime_ps": 14, "percent_of_heat": 3.6}, {"branch": 3, "at": "q = (0, 1/9, 1/5)", "equivalent_wavevectors": 4, "frequency_cm-1": 55, "speed_km_per_s": 5.0, "lifetime_ps": 9.1, "percent_of_heat": 3.1}, {"branch": 1, "at": "q = (0, 0, 1/5)", "equivalent_wavevectors": 2, "frequency_cm-1": 19, "speed_km_per_s": 2.4, "lifetime_ps": 55, "percent_of_heat": 2.4}, {"branch": 2, "at": "q = (0, 0, 1/5)", "equivalent_wavevectors": 2, "frequency_cm-1": 20, "speed_km_per_s": 2.5, "lifetime_ps": 44, "percent_of_heat": 2.1}, {"branch": 2, "at": "q = (1/7, 0, −1/5)", "equivalent_wavevectors": 2, "frequency_cm-1": 22, "speed_km_per_s": 2.7, "lifetime_ps": 33, "percent_of_heat": 2.1}, {"branch": 2, "at": "q = (0, 1/9, 0)", "equivalent_wavevectors": 2, "frequency_cm-1": 20, "speed_km_per_s": 2.4, "lifetime_ps": 37, "percent_of_heat": 1.8}, {"branch": 1, "at": "q = (0, 1/9, 1/5)", "equivalent_wavevectors": 4, "frequency_cm-1": 23, "speed_km_per_s": 2.1, "lifetime_ps": 26, "percent_of_heat": 1.6}, {"branch": 3, "at": "q = (0, 1/9, 0)", "equivalent_wavevectors": 2, "frequency_cm-1": 26, "speed_km_per_s": 3.2, "lifetime_ps": 18, "percent_of_heat": 1.6}], "heat_capacity_weighted_anharmonic_linewidth_percent_of_frequency": 3.9, "cubic_forces_at_classical_thermal_displacements_percent_of_harmonic": 25, "four_phonon_percent_of_heat_carrying_phonons_scattering": 10, "tunnelling_percent_of_conductivity": 15}, "ground_state": {"method": "r²SCAN+U", "program": "dft", "energy_above_hull_meV_per_atom": 60, "magnetic_order": "antiferromagnetic", "kind_of_order_is_decided_in_this_method": false}, "notes_on_the_results": {"notes": ["The direction of the lowest principal value lies along b.", "The forces are those of the antiferromagnetic state that was calculated, at 0 K. Its spins or orbitals then have less symmetry than the crystal, so the fit averages the force constants over their domains, and misses the harmonic forces by 1.6%. Heat that the spins carry is left out, and so is their scattering of phonons. That scattering would lower the lattice's part, above all where the spins are disordered. In our test at 300 K, MnF₂, MnO and MnTe, and NiO and Fe₂O₃ with a U, came out at 0.7 to 1.4 times their measured conductivities, but Cr₂O₃ at 3.4 times.", "The conductivity would be 10% higher without four-phonon scattering, and unchanged in the relaxation-time approximation.", "Our own correction for the longest sound waves, which phono3py's mesh samples poorly, gives 11% of the conductivity.", "The grains' walls are taken to scatter every phonon. The conductivity in grains includes 0.49 W/(m K) of tunnelling, which was calculated again with the walls' scattering added to the modes' widths. The values by axis within one grain include tunnelling.", "Tunnelling isn't calculated again for the mean values without four-phonon scattering and with one isotope of each element, but is held at 0.48 W/(m K).", "By the fitted force constants, the lowest optical mode at Γ is 70 cm⁻¹, with 58% of its kinetic energy on F (27% on F2 and 26% on F1) and 42% on Cu; and the lowest mode of the waves that double the cell, at q = (0, 0, 1/2), is 45 cm⁻¹, with 41% of its kinetic energy on F (17% on F1 and 16% on F2), 40% on Cu and 19% on Fe. A mode can be low because its atoms are heavy, so these shares needn't show which atom is held most loosely.", "A separate calculation of its harmonic spectrum, by frozen waves, found no imaginary mode at its own wavevectors.", "The remaining notes are on the crystal's structure and ground state.", "The crystal's relaxation began in space group Pnnm with 18 atoms in the primitive cell, and didn't keep that symmetry.", "The magnetic order is undecided, since the lowest states are too close to rank with confidence.", "The gap depends on the order: in r²SCAN+U and on the same k-points, another state, with a net moment of 6.0 μB per formula unit, has a gap that is 0.07 eV narrower.", "The crystal has moments on Cu, which has no U, and in our tests on such compounds the gap in r²SCAN+U was typically a third of HSE06's."]}, "run_times": {"this_property": ["Drawing of randomly displaced supercells: 5 s on 4 vCPUs (Intel Xeon).", "r²SCAN+U single point, 23 runs (spin-polarised): from 21 min (288 atoms, 2×2×2 k-mesh) to 1.9 h (360 atoms, 12 k-points) on 32 vCPUs, summing to 20 h.", "r²SCAN+U single point (216 atoms, 12 k-points, spin-polarised): 20 min on 16 vCPUs (Intel Xeon).", "PBEsol+U single point, 4 runs (72 atoms, spin-polarised): from 12 s (15 k-points) to 1.7 min (64 k-points) on 16 vCPUs, summing to 3.8 min.", "PBEsol+U search for the lowest filling of the orbitals (72 atoms, 6 k-points, spin-polarised, light settings): 9.5 min on 16 vCPUs (Intel Xeon).", "PBEsol+U relaxation (72 atoms, 24 k-points, spin-polarised, 7 steps): 58 s on 16 vCPUs (AMD EPYC).", "PBEsol+U single point with band energies, 2 runs (72 atoms, 48 k-points, spin-polarised): 48 s (bands at 22 k-points) and 3.0 min (bands at 69 k-points) on 16 vCPUs (AMD EPYC).", "PBEsol+U DFPT permittivity and Born charges with their ground state (72 atoms, 48 k-points, spin-polarised): 3.6 h on 32 vCPUs (AMD EPYC).", "phono3py and FourPhonon, phonon Boltzmann transport with three-phonon scattering and randomly sampled four-phonon processes, after a fit of force constants to given forces (18 atoms, 315 three-phonon q-points): 4.1 min on 16 vCPUs (Intel Xeon).", "Together these used 751 vCPU-hours."]}}